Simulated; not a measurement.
{"formula": "SrLaCuTe2Se", "space_group": "Cmcm", "property": "orbital make-up of the electronic states", "method": {"name": "r²SCAN+rVV10, with Löwdin's projections of the states", "program": "our DFT code", "known_error": "In our tests on 61 crystals, our DFT code and VASP agreed within 0.05 eV on a centre and 1 point on a share nine times in ten, but another choice of orbitals often changes a share by 10 to 60% of itself, and typically moves a centre by 0.1 eV, or by 0.3 for an early metal's d and 0.7 for a metal's p."}, "notes": ["Our DFT code projects the states on free atoms' orbitals, made orthogonal by Löwdin's method, and our own script averages over energy, so counts and shares are approximate.", "A shell's centre is the mean energy of the middle 80% of its filled states, over all its element's atoms, and its marks are the means around their 10% and 90% points. Its count includes its share of the bonds, so a formally empty shell has one too.", "Energies are from the valence-band top, and states are counted down to −12 eV, or −17 for La 5d, Te 5s, Te 5p and Se 4p. A shell may have gaps between its marks, so its centre is a mean and needn't be a level. Weight in a distant band can pull a mark far out, and the centre too.", "The shares of the highest filled and the lowest empty state are means over any states that are degenerate with them. Those within 0.3 eV can differ, since a flatter band nearby can outweigh that state.", "The rest of the states lies in shells that aren't named, such as most elements' outer s, or in no orbital, as between the atoms. Most metals' empty p shells aren't projected on, so their neighbours' counts and shares take in part of that weight.", "The empty d shell of Sr is projected on for the shares, and not for the counts.", "The d shells of Sr and La are wide enough to take in part of the neighbours' states, so their weight in the filled states can be too high.", "The f shell of La is empty in the free atom, so its count is mixed in from other states, and its weight in the filled states depends much on the projection.", "These states are calculated without spin–orbit coupling, which would split Se 4p and Te 5p.", "The remaining notes are on the crystal's structure and ground state.", "r²SCAN+rVV10 puts Cu's and Ag's filled d levels too high, so such a compound's gap is typically 0.6 to 1.1 eV too narrow, and can close.", "With spin–orbit coupling a gap in r²SCAN+rVV10 is usually too narrow, so it needn't be nearer the real one than the gap without."], "values": {"filled_shells": {"La 5d": {"electrons_per_atom": 2.0, "centre_eV": null, "lower_mark_eV": null, "upper_mark_eV": -0.8}, "La 4f": {"electrons_per_atom": 0.2, "centre_eV": -1.33, "lower_mark_eV": -3.5, "upper_mark_eV": -0.3}, "Cu 3d": {"electrons_per_atom": 9.8, "centre_eV": -1.86, "lower_mark_eV": -3.0, "upper_mark_eV": -0.8}, "Te 5s": {"electrons_per_atom": 1.8, "centre_eV": -10.51, "lower_mark_eV": -10.9, "upper_mark_eV": -8.9}, "Te 5p": {"electrons_per_atom": 4.9, "centre_eV": -2.09, "lower_mark_eV": -3.6, "upper_mark_eV": -0.6}, "Se 4p": {"electrons_per_atom": 4.9, "centre_eV": -2.94, "lower_mark_eV": -4.3, "upper_mark_eV": -0.9}}, "shares_within_0.3_eV_of_the_valence_band_top_percent": {"Te 5p": 46, "Cu 3d": 25, "Se 4p": 14, "La 4f": 5, "La 5d": 4, "Sr 4d": 2, "the rest": 3}, "shares_within_0.3_eV_of_the_conduction_band_bottom_percent": {"La 5d": 59, "Sr 4d": 20, "Te 5p": 6, "Cu 3d": 4, "Se 4p": 3, "La 4f": 2, "the rest": 6}, "shares_of_the_highest_filled_state_percent": {"Te 5p": 55, "Cu 3d": 20, "Se 4p": 12, "La 4f": 9, "the rest": 4}, "shares_of_the_lowest_empty_state_percent": {"La 5d": 59, "Sr 4d": 22, "Cu 3d": 5, "Se 4p": 4, "Te 5p": 4, "the rest": 5}}, "structure": {"cell": {"a": 4.362, "b": 14.297, "c": 11.221}, "sites": [["Sr", "4c", 0, 0.2703, 0.25], ["La", "4a", 0, 0, 0], ["Cu", "4c", 0, 0.5283, 0.25], ["Te", "8f", 0, 0.3499, 0.5748], ["Se", "4c", 0, 0.9298, 0.25]], "relaxed_in": "r²SCAN+rVV10", "starting_structure": "a calculated one from the Open Quantum Materials Database"}, "ground_state": {"method": "r²SCAN+rVV10", "program": "our DFT code", "energy_above_hull_meV_per_atom": 51, "magnetic_order": "none"}, "notes_on_the_results": {"notes": ["Part of La 5d lies far down, among the s bands, which pull its lower mark down to −9.8 eV, and can pull its centre too, which comes out at −3.02 eV, so neither is given as a value."]}, "run_times": {"this_property": ["Our DFT code, r²SCAN+rVV10 single point with density of states, 2 runs (12 atoms, 108 k-points, 845-point k-mesh for the density of states): 59 to 62 s each on 16 vCPUs (AMD EPYC).", "Of these, the runs added for the analysis of the shells (methods run: r²SCAN+rVV10) used 17 vCPU-minutes.", "Of these, the runs added for the analysis of the band edges (methods run: r²SCAN+rVV10) used 16 vCPU-minutes.", "A calculation may also rest on runs that weren't added for it."]}}